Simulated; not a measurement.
{"formula": "PdCu4Ag", "space_group": "Cmmm", "property": "Bader charges", "method": {"name": "r²SCAN, with Bader's analysis of the density", "program": "our DFT code", "known_error": "In our tests on over 100 crystals, our DFT code's and VASP's mean charges of an element differed by 0.01 e in the median, and by about 0.3 e at most, in perchlorates, where our DFT code's match a calculation with all the electrons."}, "notes": ["A Bader charge is not an oxidation state: in a salt it's usually smaller, and in an alloy it also counts how the atoms share the space.", "Our own script averages the atoms' charges, and gives any maximum of the density on a bond between two like atoms of a non-metal or metalloid to those atoms.", "Electrons between the atoms, as in an electride, count as an atom's unless the density has a maximum there."], "caution": "The crystal's structure or ground state is in some doubt; see the notes after the results.", "values": {"mean_charges_e": {"Pd": -0.33, "Cu": 0.09, "Ag": -0.04}, "mean_basin_volumes_Å3": {"Pd": 16.1, "Cu": 11.7, "Ag": 15.2}}, "structure": {"cell": {"a": 3.881, "b": 10.372, "c": 3.878}, "sites": [["Pd", "2a", 0, 0, 0], ["Cu", "4i", 0, 0.3237, 0], ["Cu", "4j", 0, 0.1752, 0.5], ["Ag", "2c", 0.5, 0, 0.5]], "relaxed_in": "r²SCAN", "starting_structure": "a calculated one from the Alexandria database"}, "ground_state": {"method": "r²SCAN", "program": "our DFT code", "energy_above_hull_meV_per_atom": 58, "magnetic_order": "none"}, "notes_on_the_results": {"notes": ["The remaining notes are on the crystal's structure and ground state.", "The crystal's relaxation moved far from the starting structure."]}, "run_times": {"this_property": ["Our DFT code, r²SCAN single point with Bader charges (6 atoms, 1,120 k-points): 44 s on 4 vCPUs (Intel Xeon)."]}}